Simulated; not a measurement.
{"formula": "Ti2Ni", "space_group": "I4/mcm", "property": "Bader charges", "method": {"name": "r²SCAN, with Bader's analysis of the density", "program": "our DFT code", "known_error": "In our tests on over 100 crystals, our DFT code's and VASP's mean charges of an element differed by 0.01 e in the median, and by about 0.3 e at most, in perchlorates, where our DFT code's match a calculation with all the electrons."}, "notes": ["A Bader charge is not an oxidation state: in a salt it's usually smaller, and in an alloy it also counts how the atoms share the space.", "Our own script averages the atoms' charges, and gives any maximum of the density on a bond between two like atoms of a non-metal or metalloid to those atoms.", "Electrons between the atoms, as in an electride, count as an atom's unless the density has a maximum there.", "The remaining notes are on the crystal's structure and ground state.", "r²SCAN can give a metal moments that are too large, or that the real one lacks, and can choose the wrong order."], "structure": {"cell": {"a": 6.018, "c": 4.951}, "sites": [["Ti", "8h", 0.1621, 0.6621, 0], ["Ni", "4a", 0, 0, 0.25]], "relaxed_in": "r²SCAN", "starting_structure": "a calculated one from the Alexandria database"}, "values": {"mean_charges_e": {"Ti": 0.84, "Ni": -1.67}, "mean_basin_volumes_Å3": {"Ti": 13.4, "Ni": 18.1}}, "ground_state": {"method": "r²SCAN", "program": "our DFT code", "energy_above_hull_meV_per_atom": 10, "magnetic_order": "antiferromagnetic"}, "notes_on_the_results": {"notes": ["The remaining notes are on the crystal's structure and ground state.", "The crystal lies 10 meV per atom above another structure of this formula, a measured one (COD 1527848) in space group Fd-3m."]}, "run_times": {"this_property": ["Our DFT code, r²SCAN single point with Bader charges (6 atoms, 10×10×10 k-mesh, spin-polarised): 3.8 min on 4 vCPUs (Intel Xeon)."]}}